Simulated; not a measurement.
{"formula": "Ba2SrSeO6", "space_group": "Fm-3m", "property": "Seebeck coefficient against doping and temperature", "of": {"carriers": "electrons"}, "method": {"name": "Boltzmann equation at a constant relaxation time, on r²SCAN's bands with spin–orbit coupling", "program": "The DFT code and BoltzTraP2 26.3.1", "known_error": "In our only tests with gaps over 1 eV in r²SCAN, on three oxides and TiCoSb, whose gaps reach 2.2 eV, it fell short of all 14 measured coefficients, typically by a third."}, "notes": ["BoltzTraP2 interpolated the bands from 44 k-points that symmetry leaves distinct, and misses further points near the edges by about 1 meV.", "Each mass is that of one parabolic band with as many electrons and the same conductivity or Seebeck coefficient.", "While one sign of carrier conducts, the coefficient depends on how the relaxation time changes with energy, and not on its length. The second set of values has scattering in proportion to the density of states, which in doped crystals missed measurements by more, nearly always falling short, and sometimes had the wrong sign.", "Doping only moves the Fermi level in the static crystal's bands, which is crude at 10²¹ per cm³. Phonon drag and polarons are left out, and whether the crystal can be so doped or so heated isn't calculated.", "The remaining notes are on the crystal's structure and ground state.", "The gap in r²SCAN is typically 20 to 30% too narrow, by our tests."], "values": {"net_doping_per_cm3": [1e+18, 1e+19, 1e+20, 1e+21], "seebeck_coefficient_microvolt_per_K": {"300 K": [-413, -222, -83, -49], "600 K": [-531, -337, -178, -91], "900 K": [-626, -430, -252, -122]}, "seebeck_coefficient_with_scattering_by_density_of_states_microvolt_per_K": {"300 K": [-359, -173, -32, -13], "600 K": [-447, -252, -77, -13], "900 K": [-510, -313, -129, -22]}, "conductivity_over_relaxation_time_1e18_per_ohm_m_s": {"300 K": [0.051, 0.5, 4.6, 34], "600 K": [0.046, 0.46, 4.2, 32], "900 K": [0.04, 0.39, 3.7, 29]}, "fermi_level_above_the_conduction_band_bottom_eV": {"300 K": [-0.06, 0.01, 0.13, 0.35], "600 K": [-0.18, -0.06, 0.1, 0.33], "900 K": [-0.34, -0.16, 0.04, 0.3]}, "conductivity_mass_in_electron_masses": {"300 K": [0.56, 0.56, 0.62, 0.83], "600 K": [0.61, 0.62, 0.67, 0.88], "900 K": [0.71, 0.71, 0.75, 0.97]}, "seebeck_mass_in_electron_masses": {"300 K": [0.53, 0.54, 0.62, 1.7], "600 K": [0.67, 0.68, 0.85, 1.6], "900 K": [0.93, 0.95, 1.1, 1.5]}, "highest_power_factor_over_relaxation_time_1e10_W_per_m_K2_s": {"300 K": 8.7, "600 K": 26, "900 K": 43}, "doping_at_that_power_factor_per_cm3": {"300 K": 7e+20, "600 K": 8e+20, "900 K": 9e+20}, "seebeck_coefficient_at_that_power_factor_microvolt_per_K": {"300 K": -60, "600 K": -99, "900 K": -130}, "with_a_coefficient_of_at_least_100_microvolt_per_K": {"highest_power_factor_over_relaxation_time_1e10_W_per_m_K2_s": {"300 K": 3.0, "600 K": 26}, "doping_at_that_power_factor_per_cm3": {"300 K": 4e+19, "600 K": 8e+20}, "seebeck_coefficient_at_that_power_factor_microvolt_per_K": {"300 K": -118, "600 K": -100}}, "gap_of_these_bands_eV": 3.39}, "structure": {"cell": {"a": 8.379}, "sites": [["Ba", "8c", 0.25, 0.25, 0.25], ["Sr", "4a", 0, 0, 0], ["Se", "4b", 0.5, 0.5, 0.5], ["O", "24e", 0.2838, 0, 0]], "relaxed_in": "r²SCAN", "starting_structure": "a calculated one from the Materials Project"}, "ground_state": {"method": "r²SCAN", "program": "dft", "energy_above_hull_meV_per_atom": 0, "magnetic_order": "none"}, "notes_on_the_results": {"notes": ["The bands have a gap of 3.39 eV, against a gap of 3.40 eV without spin–orbit coupling.", "Within 0.3 eV of their bottom, the conduction bands have minima at Γ (one valley) and at X (3 valleys, 0.21 eV higher). Valleys with a barrier of under 15 meV between them count as one.", "The highest power factor is sought among the dopings of 10¹⁷ to 10²¹ per cm³ that give the coefficient the carriers' own sign, and leave the Fermi level within 0.5 eV of the gap. At 300 and 600 K its coefficient is under 100 μV/K in size, so the carriers' own conduction of heat would leave a poor thermoelectric."]}, "run_times": {"this_property": ["r²SCAN+SOC single point with band energies, 2 runs (10 atoms, 4×4×4 k-mesh): 7 s (bands at 20 k-points) and 10 s (bands at 46 k-points) on 16 vCPUs (AMD EPYC).", "r²SCAN+SOC single point with band energies (10 atoms, 4×4×4 k-mesh, bands at 2 k-points): 11 s on 4 vCPUs (AMD EPYC).", "BoltzTraP2, band interpolation and Boltzmann transport (10 atoms, 8 bands, 44 irreducible k-points): 5 s on 4 vCPUs (AMD EPYC).", "BoltzTraP2, band interpolation and search for valleys (10 atoms, 8 bands, 44 irreducible k-points): 2 s on 4 vCPUs (AMD EPYC).", "Together these used 5.7 vCPU-minutes."]}}